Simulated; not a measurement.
{"formula": "KCu2InF8", "space_group": "I422", "property": "refractive index and optical absorption", "method": {"name": "r²SCAN by independent particles, moved to HSE06's gap, without excitons, local fields, phonons or spin–orbit coupling", "program": "dft", "known_error": "We have no test on magnets, and in our tests on 54 other crystals with direct gaps over 1.2 eV, it missed the refractive index measured below the gap by 3% on average."}, "notes": ["Spin–orbit coupling, which is left out, may change the gap and this spectrum.", "The onsets share the error of HSE06's gap. In our tests on 44 magnetic insulators of 3d metals, HSE06 missed the measured gap, mostly an edge of absorption, by 0.7 eV on average, and was usually too wide.", "The remaining notes are on the crystal's structure and ground state.", "r²SCAN can choose the wrong magnetic order, or give one to a crystal that really has none."], "caution": "Some of these results are doubtful; see the notes after them.", "structure": {"cell": {"a": 5.578, "c": 9.972}, "sites": [["K", "2a", 0, 0, 0], ["Cu", "4d", 0, 0.5, 0.25], ["In", "2b", 0, 0, 0.5], ["F", "16k", 0.1426, 0.297, 0.6208]], "relaxed_in": "r²SCAN", "starting_structure": "a calculated one, made by putting other elements into a structure from the Materials Project or the Crystallography Open Database and relaxing it with the learned potential PET-OMat"}, "values": {"refractive_index_at_long_wavelengths": 1.5, "electronic_permittivity": 2.26, "refractive_index_at_589_nm": 1.51, "refractive_index_at_589_nm_by_polarisation": {"across c": 1.51, "along c": 1.53}, "birefringence_at_long_wavelengths": 0.021, "birefringence_at_589_nm": 0.024, "abbe_number": 69, "onset_of_direct_absorption_at_1_per_μm_eV": 5.49, "onset_above_band_gap_eV": 0.03, "onset_of_direct_absorption_at_10_per_μm_eV": 5.7, "direct_absorption_at_589_nm_per_μm": 0, "efficiency_of_an_ideal_solar_cell_0.5_μm_thick_by_direct_absorption_percent": 0.0}, "ground_state": {"method": "r²SCAN", "program": "dft", "energy_above_hull_meV_per_atom": 32, "magnetic_order": "antiferromagnetic"}, "notes_on_the_results": {"notes": ["Every transition is moved up by 3.14 eV, which makes the least direct gap 5.49 eV, as in HSE06. The band gap in HSE06 is 5.46 eV, and without phonons nothing is absorbed between the two.", "The transition across r²SCAN's least direct gap is forbidden or nearly so: its Kane energy 2|p|²/m is under 0.01 eV. No transition at that point up to 3.0 eV higher has a mean Kane energy of 1 eV.", "Up to 12 eV, the mean ε₂, smoothed by 0.1 eV, has 5 peaks, of which the lowest in energy and the most prominent are 0.87 at 5.8 eV, 0.96 at 7.5 eV, 1.2 at 8.4 eV and 1.6 at 9.1 eV.", "The shift exceeds the gap that it corrects, so the strength of the absorption near the edge is uncertain. Where that absorption is strong, the index is uncertain too, even at long wavelengths. In a magnet one shift for all transitions is crude, and those within an ion's own shell, which colour many such crystals, are missing.", "The remaining notes are on the crystal's structure and ground state.", "Without a U, the gap in r²SCAN of a compound with moments on an open d shell can be several times too narrow."]}, "run_times": {"this_property": ["HSE06 single point with band energies (24 atoms, 32 k-points, bands at 2 k-points, spin-polarised): 93 s on 16 vCPUs (Intel Xeon).", "r²SCAN single point with independent-particle optics (24 atoms, 128 k-points, 185 bands, k·p interpolation between the k-points, spin-polarised): 35 s on 16 vCPUs (AMD EPYC).", "r²SCAN single point with independent-particle optics (24 atoms, 128 k-points, 1 k-point for the optics, 34 empty bands, spin-polarised): 62 s on 16 vCPUs (Intel Xeon).", "Together these used 51 vCPU-minutes."]}}